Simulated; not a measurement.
{"formula": "Rb5LiNiSi2O8", "space_group": "C2/c", "property": "refractive index and optical absorption", "method": {"name": "r²SCAN+U by independent particles, moved to HSE06's gap, without excitons, local fields, phonons or spin–orbit coupling", "program": "dft"}, "notes": ["The onsets share the error of HSE06's gap. In our tests on eight compounds of Cr, Fe, Co or Ni without moments, HSE06's gap was always wider than the measured one, by 0.5 to 2.3 eV, about as much as it lay above plain r²SCAN's.", "Coordinates of k are in the reciprocal axes of the conventional cell.", "The remaining notes are on the crystal's structure and ground state.", "In a compound of low-spin Fe, Co or Ni without moments, the gap in r²SCAN+U can be too wide as well as too narrow."], "caution": "Some of these results are doubtful; see the notes after them.", "values": {"refractive_index_at_long_wavelengths": 1.61, "electronic_permittivity": 2.58, "refractive_index_at_589_nm": 1.62, "refractive_index_at_589_nm_by_polarisation": {"along b": 1.6, "at 31° from c": 1.61, "at 43° from a": 1.66}, "birefringence_at_long_wavelengths": 0.052, "birefringence_at_589_nm": 0.06, "abbe_number": 49, "onset_of_direct_absorption_at_1_per_μm_eV": 5.38, "onset_above_band_gap_eV": 0.86, "onset_of_direct_absorption_at_10_per_μm_eV": 6.06, "direct_absorption_at_589_nm_per_μm": 0, "efficiency_of_an_ideal_solar_cell_0.5_μm_thick_by_direct_absorption_percent": 0.0}, "structure": {"cell": {"a": 8.6, "b": 10.26, "c": 13.777, "beta": 101.47}, "sites": [["Rb", "4e", 0, 0.1323, 0.25], ["Rb", "8f", 0.1065, 0.352, 0.5723], ["Rb", "8f", 0.2251, 0.1839, 0.85], ["Li", "4e", 0, 0.4583, 0.25], ["Ni", "4a", 0, 0, 0], ["Si", "8f", 0.2484, 0.4692, 0.3694], ["O", "8f", 0.0694, 0.0898, 0.6211], ["O", "8f", 0.1115, 0.3598, 0.3671], ["O", "8f", 0.1953, 0.4438, 0.77], ["O", "8f", 0.216, 0.0562, 0.0269]], "relaxed_in": "r²SCAN+U (U = 2.4 eV on Ni)", "starting_structure": "a measured one from the Crystallography Open Database"}, "ground_state": {"method": "r²SCAN+U", "program": "dft", "energy_above_hull_meV_per_atom": 19, "magnetic_order": "none"}, "notes_on_the_results": {"notes": ["The shift to HSE06's gap, of 1.59 eV, is probably set by d or f levels. It would then be false for the other transitions, and this spectrum far from the real one.", "Every transition is moved up by 1.59 eV, which makes the least direct gap 4.52 eV, as in HSE06. That is also its band gap.", "The transition across r²SCAN+U's least direct gap, at the zone-boundary point k = (0, 1, 0), is forbidden or nearly so: its Kane energy 2|p|²/m is under 0.01 eV. The first transition at that point whose mean Kane energy is 1 eV or more lies 1.55 eV higher.", "Direct absorption that is under 1 per μm, but can still matter in a thick piece, begins at the least direct gap of 4.52 eV.", "The polarisations' onsets lie close together: their spread, from where one reaches 1 per μm to where all do, is 0.04 eV.", "Up to 12 eV, the mean ε₂, smoothed by 0.1 eV, has peaks of 3.1 at 6.1 eV, 1.9 at 7.4 eV, 1.8 at 8.7 eV and 1.9 at 10.2 eV.", "If this gap lies between the filled and the empty d levels of Ni, HSE06 may overstate it, since in pyrite it sets such levels over 1 eV farther apart than GW does (Zhang and Jiang, 2021, Front. Chem. 9, 747972). The onsets would then be too high, and the index too low."], "on_the_method": {"known_error": "In our test on pyrite, in which so large a shift was set by d levels, this method put the edge of absorption over 1 eV too high."}}, "run_times": {"this_property": ["HSE06 single point with band energies (34 atoms, 18 k-points, bands at 5 k-points): 40 s on 32 vCPUs (Intel Xeon).", "r²SCAN+U single point with independent-particle optics (34 atoms, 72 k-points, 36-point k-mesh for the optics, 251 bands, k·p interpolation between the k-points): 41 s on 16 vCPUs (AMD EPYC).", "r²SCAN+U single point with independent-particle optics (34 atoms, 72 k-points, 1 k-point for the optics, 68 empty bands): 23 s on 16 vCPUs (AMD EPYC).", "Together these used 38 vCPU-minutes."]}}